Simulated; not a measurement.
{"formula": "MnGaGe", "space_group": "P4/nmm", "property": "vacancy", "of": {"defect": "Mn vacancy", "charge": 0}, "method": {"name": "r²SCAN supercell, relaxed in a fixed cell", "program": "dft", "known_error": "In 25 pure metals the vacancy's energy was 0.3 eV from the measured one on average and up to 1.1 eV off; no alloy or metallic compound was checked, and of magnetic compounds only two oxides, whose O vacancies were 0.3 and 0.9 eV too high."}, "notes": ["It is in an antiferromagnetic supercell of 48 atoms that repeats every 10.0 Å.", "In the compound the chemical potential of Mn is at most its element's, and wherever it is lower, the vacancy costs less by as much.", "The remaining notes are on the crystal's structure and ground state.", "r²SCAN can give a metal moments that are too large, or that the real one lacks, and can choose the wrong order.", "r²SCAN's large moments on Mn made several metals' volumes over 5% too large in our tests."], "values": {"formation_energy_with_its_atom_put_in_its_element_eV": 0.81, "the_same_with_no_atom_moved_eV": 1.0, "element_as": "antiferromagnetic δ-Mn (space group Im-3m, lower in r²SCAN than its usual form)", "change_of_net_moment_muB": 2.6}, "structure": {"origin_choice": 2, "cell": {"a": 4.055, "c": 5.904}, "sites": [["Mn", "2a", 0.75, 0.25, 0], ["Ga", "2c", 0.25, 0.25, 0.2995], ["Ge", "2c", 0.25, 0.25, 0.7227]], "relaxed_in": "r²SCAN", "starting_structure": "a calculated one from the Materials Project"}, "ground_state": {"method": "r²SCAN", "program": "dft", "energy_above_hull_meV_per_atom": 41, "magnetic_order": "antiferromagnetic"}, "notes_on_the_results": {"notes": ["Relaxing moves the nearest atoms: 4 Ge by 0.04 Å inwards on average; 4 Ga by 0.15 Å inwards on average; 4 Mn by 0.03 Å inwards on average.", "A learned potential (PET-OMat) gave DFT its first guess, and found no other low minimum by pushing the atoms around this vacancy."]}, "run_times": {"this_property": ["The learned potential PET-OMat, relaxations of a supercell with a vacancy (47 atoms, 1 defect position): 19 s on 16 vCPUs (Intel Xeon).", "r²SCAN relaxation in a fixed cell, 2 runs (3×3×3 k-mesh, spin-polarised): 54 s (48 atoms, 4 steps) and 68 s (47 atoms, 5 steps) on 16 vCPUs (AMD EPYC).", "r²SCAN single point, 2 runs (6 atoms, spin-polarised): 14 s (216 k-points) and 45 s (1,536 k-points) on 4 vCPUs (AMD EPYC).", "r²SCAN single point, 2 runs (47 atoms, spin-polarised): 36 s (3×3×3 k-mesh) and 2.5 min (192 k-points) on 16 vCPUs (AMD EPYC).", "Together these used 91 vCPU-minutes.", "Its runs, timed or not, include those on the perfect crystal, but not any shared ones behind its element's energy."]}}